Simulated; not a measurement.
{"formula": "Ga2S3", "space_group": "I4_1md", "property": "relaxed structure and formation energy", "method": {"name": "r²SCAN+rVV10", "program": "dft", "known_error": "On compounds with a large volume per atom in our tests, it missed measured formation enthalpies by 0.06 eV per atom and volumes by 1.7% on average. Its competing phases and elements may have used any of our builds. Put on one zero, their energies agreed within 0.13 meV per atom in nine of ten, but about one magnetic run in fifty ended in another state."}, "notes": ["A learned potential took the relaxation's first steps, and DFT finished it. No distortion of lower symmetry was looked for, except any that an order of spins or orbitals brings, so the crystal may be unstable against one.", "The hull is built from a list of measured and predicted phases of these elements, in the same method. Most of those were relaxed by a learned potential and then loosely by DFT, which in a few left the potential's cell as it was.", "A label such as S1 counts that element's sites, in the structure's order.", "The formation energy is relative to α-Ga and orthorhombic S₈.", "The gap in r²SCAN+rVV10 is typically 20 to 30% too narrow, by our tests."], "structure": {"cell": {"a": 6.737, "c": 10.522}, "sites": [["Ga", "8b", 0, 0.2333, 0], ["S", "4a", 0, 0, 0.6258], ["S", "8b", 0, 0.2493, 0.2165]], "relaxed_in": "r²SCAN+rVV10", "before_relaxation": {"source": "a calculated one from the Alexandria database", "space_group": "I4_1md", "cell": {"a": 6.836, "c": 10.803}, "sites": [["Ga", "8b", 0, 0.234, 0], ["S", "4a", 0, 0, 0.6293], ["S", "8b", 0, 0.2511, 0.2138]]}}, "values": {"formation_energy_eV_per_atom": -0.785, "energy_above_hull_meV_per_atom": 31, "cohesive_energy_eV_per_atom": 3.84, "band_gap_eV": 3.1, "gap_is_direct": true, "least_direct_gap_eV": 3.1, "density_g_per_cm3": 3.28, "volume_Å3_per_atom": 23.88, "magnetic_order": "none", "dimensions_of_bonding": 3, "is_polar": true, "nearest_neighbours_Å": {"Ga–S": 2.22}, "neighbours": {"Ga": "4 S (1 at 2.22, 1 at 2.28 and 2 at 2.33 Å) [GaS₄ tetrahedron, angles 93 to 123°]", "S1": "2 Ga at 2.22 Å (108° apart)", "S2": "3 Ga (1 at 2.28 and 2 at 2.33 Å)"}, "shortest_distances_of_other_pairs_Å": {"Ga–Ga": 3.14}, "lowest_mixture_of_other_formulas": [{"formula": "Ga7S10", "space_group": "R32", "share_of_atoms": 0.971, "formation_energy_eV_per_atom": -0.803, "structure_is_by_analogy": true}, {"formula": "S", "share_of_atoms": 0.029}], "energy_above_that_mixture_meV_per_atom": -5}, "measured": ["Measured on Ga2S3 (Cc): band gap 3.4 eV.", "Measured on Ga2S3 (α): band gap 3.42 eV (77 K, transmission and reflectivity).", "Measured on Ga2S3 (Cc): cohesive energy 3.92 eV per atom (heats of formation).", "Measured on Ga2S3 (Cc): density 3.65 g/cm³ (298 K).", "Measured on Ga2S3 (monoclinic, wurtzite superstructure, Cc): density 3.77 g/cm³.", "Measured on Ga2S3 (α): density 3.65 g/cm³.", "Measured on Ga2S3 (Cc): formation enthalpy -122.8 kcal/mol (298 K).", "Measured on Ga2S3 (Cc): formation enthalpy -516.3 kJ/mol (298 K).", "Measured on Ga2S3 (α, monoclinic, Cc): optical gap 3.44 eV.", "Measured on Ga2S3 (Cc): volume 21.34 Å³/atom (294 K, diffraction)."], "notes_on_the_results": {"notes": ["Through its 4 S, Ga shares an edge with 1 Ga, and corners with 5 Ga (Ga–S–Ga 101 to 108°).", "The crystal lies 31 meV per atom above another structure of this formula, a measured one (COD 8101056) in space group Cc. That structure has a formation energy of −0.816 eV per atom and 21.5 Å³ per atom, and is listed with 10 atoms in its primitive cell. On its own mesh of k-points, that structure's gap is 2.3 eV in r²SCAN+rVV10.", "No moments survive from a start with parallel spins.", "The band gap is direct, at Γ."]}, "run_times": {"relaxation_and_ground_state": ["The learned potential PET-MAD, first guess at the structure, which DFT may not use (10 atoms): 11 s on 4 vCPUs (AMD EPYC).", "r²SCAN+rVV10 single point, 2 runs (10 atoms): 13 s (200 k-points) and 15 s (75 k-points, spin-polarised) on 4 vCPUs (AMD EPYC).", "r²SCAN+rVV10 relaxation (10 atoms, 75 k-points, 6 steps): 12 s on 4 vCPUs (AMD EPYC).", "r²SCAN+rVV10 single point with band energies, 2 runs (10 atoms, 75 k-points): 8 s (bands at 3 k-points) and 14 s (bands at 34 k-points) on 4 vCPUs (AMD EPYC).", "Together these used 4.9 vCPU-minutes."]}}